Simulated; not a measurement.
{"formula": "Y5PtAu4", "space_group": "P4/mmm", "property": "Bader charges", "method": {"name": "r²SCAN, with Bader's analysis of the density", "program": "our DFT code", "known_error": "In our tests on over 100 crystals, our DFT code's and VASP's mean charges of an element differed by 0.01 e in the median, and by about 0.3 e at most, in perchlorates, where our DFT code's match a calculation with all the electrons."}, "notes": ["Sites are numbered by element in the order of the structure's list, and are given only where an element's atoms differ by 0.05 e or more.", "A Bader charge is not an oxidation state: in a salt it's usually smaller, and in an alloy it also counts how the atoms share the space.", "Our own script averages the atoms' charges, and gives any maximum of the density on a bond between two like atoms of a non-metal or metalloid to those atoms.", "Electrons between the atoms, as in an electride, count as an atom's unless the density has a maximum there.", "The values leave out spin–orbit coupling."], "values": {"mean_charges_e": {"Y": 1.74, "Pt": -1.9, "Au": -1.7}, "charges_of_unlike_sites_e": {"Au1": -1.73, "Au2": -1.67}, "mean_basin_volumes_Å3": {"Y": 15.3, "Pt": 29.3, "Au": 30.1}}, "structure": {"cell": {"a": 3.552, "c": 17.957}, "sites": [["Y", "1a", 0, 0, 0], ["Y", "2g", 0, 0, 0.2023], ["Y", "2g", 0, 0, 0.4055], ["Pt", "1d", 0.5, 0.5, 0.5], ["Au", "2h", 0.5, 0.5, 0.1007], ["Au", "2h", 0.5, 0.5, 0.3024]], "relaxed_in": "r²SCAN", "starting_structure": "a calculated one from the Alexandria database"}, "ground_state": {"method": "r²SCAN", "program": "our DFT code", "energy_above_hull_meV_per_atom": 52, "magnetic_order": "none"}, "run_times": {"this_property": ["Our DFT code, r²SCAN single point with Bader charges (10 atoms, 392 k-points): 54 s on 4 vCPUs (Intel Xeon)."]}}